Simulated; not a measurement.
{"material": "amorphous B₃₇H₃₂N₃₁ at 2.618 g/cm³", "nominal_atomic_percent": {"B": 37.0, "H": 32.0, "N": 31.0}, "how_its_cells_were_made": "Learned potentials (NEPs) cooled 6 melts of about 129 atoms (starting temperature 4000 K) at 35 K/ps, at the stated density. Of several coolings of each, the amorphous one of lowest energy was annealed by the learned potential PET-MAD. The amorphous ones were 3 from NEP89. VASP, in r²SCAN+rVV10 without spin, then relaxed each glass's atoms at 0 K. Springs hindered gas molecules from forming while it was hot. The density is an input. So fast a quench leaves far more dangling bonds than a real film has, and the composition may really crystallise or unmix.", "cells": 3, "density": {"method": "It's an input.", "g_per_cm3": 2.62}, "pressure": {"method": "The static pressure at that density, in r²SCAN+rVV10 by our DFT code.", "known_error": "It was within 1.5 GPa of VASP's in 19 films. It depends on the quench, and isn't a prediction of a deposited film's stress.", "caution": "Some of these results are doubtful; see the notes after them.", "gpa": 21.6, "notes_on_the_results": {"caution": ["At this density the quenched network is strongly compressed, so the values below aren't those of a film that is free of stress."]}}, "thermal_conductivity": {"method": "Calculated by the harmonic theory of Allen and Feldman, in r²SCAN+rVV10 without spin, by our plane-wave PAW DFT code. That relaxed each cell's atoms again at its volume, to 0.003 eV/Å, and found its force constants by perturbation theory, at 500 eV and the k-point (¼, ¼, ¼). They were interpolated to 4×4×4 wavevectors, with the long-ranged forces of the Born charges. A mode's diffusivity sums its couplings to the others by the heat flux, and we gave that sum's delta function a Gaussian's standard deviation of 2.4 to 2.5 meV, which is four spacings of the lower half of the modes. The modes have Bose–Einstein statistics, and the structure is frozen at every temperature. Anharmonicity, the long free paths of sound waves, any electrons' heat and a film's interfaces are left out.", "known_error": "It failed its check, and can read far too low. For 17 films of silicon nitride, silicon and carbon at room temperature, it gave a median 0.7 of the measured value, and 0.4 to 1.0 for eight in ten. It told them apart no better than one constant does. Hydrogenated silicon came out at a third of the measured value, and a bulk diamond-like carbon at under a tenth. Three carbon films read 0.8 to 1.5 at room temperature, and 0.4 to 0.9 at 100 K.", "numerical_tests": "In tests on ten networks' cells, more k-points moved the value at 300 K by 1% or less, and the Born charges' forces by up to 3%. Twice the atoms raised silicon's by 11%. VASP's force constants, with our own sum, agreed within about 1% in one cell.", "cautions": ["Some of these results are doubtful; see the notes after them."], "at_300_k_w_per_m_k": 1.67, "its_standard_error_over_the_cells": 0.03, "by_cell_at_300_k_w_per_m_k": {"1": 1.61, "2": 1.73, "3": 1.68}, "thermal_diffusivity_at_300_k_mm2_per_s": 0.704, "by_temperature_w_per_m_k": {"100 K": 0.438, "150 K": 0.792, "200 K": 1.13, "250 K": 1.42, "300 K": 1.67, "400 K": 2.05, "500 K": 2.3, "600 K": 2.48}, "notes_on_the_results": {"cautions": ["In cell 3, halving or doubling the Gaussian changes the value at 300 K by 12%.", "In every cell, halving or doubling the Gaussian changes the value at 100 K by 30 to 38%."]}}, "minimum_thermal_conductivity": {"method": "Cahill and Pohl's formula, for comparison, with the speeds of sound from Voigt's averages of VASP's r²SCAN+rVV10 elastic constants. For those a learned potential proposed how the ions follow a strain.", "known_error": "For 17 films, the value at 300 K was a median 0.75 of the measured one, and 0.55 to 1.5 for eight in ten. It told them apart no better than one constant does.", "longitudinal_and_transverse_speeds_km_per_s": [13.0, 7.56], "at_300_k_w_per_m_k": 2.0, "at_high_temperature_w_per_m_k": 5.0}, "thermodynamics": {"method": "Our harmonic sums over the same r²SCAN+rVV10 modes of our DFT code, at constant volume.", "known_error": "They weren't checked against measurements. They leave out anharmonicity, expansion, the glass transition and the configurational entropy.", "heat_capacity_j_per_g_k": {"100 K": 0.117, "150 K": 0.283, "200 K": 0.483, "250 K": 0.696, "300 K": 0.907, "400 K": 1.28, "500 K": 1.58, "600 K": 1.81}, "vibrational_entropy_at_300_k_j_per_k_and_mole_of_atoms": 4.37, "zero_point_energy_mev_per_atom": 202.0}, "vibrations": {"method": "Our sums over the same harmonic r²SCAN+rVV10 modes and Allen–Feldman diffusivities of our DFT code, with the cells pooled. A participation ratio is 1 where all atoms share a mode's energy equally.", "known_error": "They weren't checked against measurements. In four cells of various glasses, VASP's wavenumbers agreed within about 5 cm⁻¹ (root mean square). So small a cell describes the lowest band poorly, and overstates a localised mode's participation ratio.", "columns": ["per cent of the modes", "their mean diffusivity in mm²/s", "per cent of the conductivity at 300 K", "their mean participation ratio at Γ", "per cent of the infrared intensity at Γ, by the Born charges of every cell"], "by_wavenumber_per_cm": {"0 to 200": [1.7, 2.512, 18.3, 0.18, 0.3], "200 to 400": [9.1, 0.949, 32.5, 0.36, 1.6], "400 to 600": [14.1, 0.672, 27.1, 0.41, 3.9], "600 to 800": [14.0, 0.49, 13.4, 0.4, 5.3], "800 to 1000": [14.8, 0.306, 5.3, 0.34, 13.9], "1000 to 1200": [16.9, 0.223, 2.5, 0.32, 23.4], "1200 to 1400": [13.1, 0.181, 0.9, 0.22, 19.7], "1400 to 1600": [4.3, 0.073, 0.1, 0.07, 6.7], "1600 to 1800": [0.9, 0.005, 0.0, 0.02, 0.8], "1800 to 2000": [0.5, 0.0, 0.0, 0.01, 0.3], "2000 to 2200": [0.5, 0.004, 0.0, 0.01, 1.4], "2200 to 2400": [1.1, 0.006, 0.0, 0.01, 3.5], "2400 to 2600": [0.9, 0.013, 0.0, 0.01, 2.8], "2600 to 2800": [2.1, 0.004, 0.0, 0.01, 3.3], "2800 to 3000": [1.1, 0.004, 0.0, 0.01, 2.7], "3000 to 3200": [0.7, 0.007, 0.0, 0.01, 3.3], "3200 to 3400": [1.8, 0.004, 0.0, 0.01, 4.2], "3400 to 3600": [2.2, 0.003, 0.0, 0.01, 2.6], "3600 to 3800": [0.3, 0.0, 0.0, 0.01, 0.2]}}, "dielectric_response": {"method": "Perturbation theory in r²SCAN+rVV10 by our DFT code, on a shifted 2×2×2 mesh, with the ions' part from the harmonic modes at Γ. One soft mode can dominate that part in a cell, so these are medians over every cell.", "known_error": "These weren't checked against measurements, and defect levels in a quenched cell's gap can inflate them. In 16 cells the electronic constant was a median 7% above that of a method in VASP, and the static one 11%.", "electronic_dielectric_constant": 4.79, "static_dielectric_constant": 7.86, "mean_born_charges_e": {"B": 1.59, "H": 0.07, "N": -1.95}}, "notes_on_the_results": {"remarks": ["3 of the 6 melts ended with crystallites or stacked layers, and are left out."]}, "run_times": ["r²SCAN+rVV10 relaxation, perturbation theory with a field and Allen–Feldman sums in our DFT code, 3 runs (128 to 130 atoms): 405 to 462 s each on 16 vCPUs (AMD EPYC)."]}